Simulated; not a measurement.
{"formula": "InAlSb2", "space_group": "R3m", "property": "relaxed structure and formation energy", "method": {"name": "r²SCAN+rVV10", "program": "dft", "known_error": "On compounds with a large volume per atom in our tests, it missed measured formation enthalpies by 0.06 eV per atom and volumes by 1.7% on average. Its competing phases and elements may have used one too. Put on one zero, their energies agreed within 0.13 meV per atom in nine of ten, but about one magnetic run in fifty ended in another state."}, "notes": ["A learned potential took the relaxation's first steps, and DFT finished it. No distortion of lower symmetry was looked for, except any that an order of spins or orbitals brings, so the crystal may be unstable against one.", "The values with spin–orbit coupling rest on a further run, with no atom moved. All the others leave it out.", "The hull is built from a list of measured and predicted phases of these elements, in the same method. Most of those were relaxed by a learned potential and then loosely by DFT, which in a few left the potential's cell as it was.", "A label such as Sb1 counts that element's sites, in the structure's order.", "The formation energy is relative to fcc In, fcc Al and rhombohedral Sb.", "The relaxed crystal is itself among the listed phases, one from the Materials Project.", "Without spin–orbit coupling, a narrow gap in r²SCAN+rVV10 of a compound of Sb, Te, Hg or Tl can be too wide as well as too narrow.", "With spin–orbit coupling a gap in r²SCAN+rVV10 is usually too narrow, so it needn't be nearer the real one than the gap without."], "values": {"formation_energy_eV_per_atom": -0.205, "energy_above_hull_meV_per_atom": 15, "cohesive_energy_eV_per_atom": 3.2, "band_gap_eV": 0.93, "gap_is_direct": true, "least_direct_gap_eV": 0.93, "density_g_per_cm3": 5.03, "volume_Å3_per_atom": 31.81, "magnetic_order": "none", "formation_energy_with_spin_orbit_eV_per_atom": -0.206, "band_gap_with_spin_orbit_eV": 0.71, "least_direct_gap_with_spin_orbit_eV": 0.71, "dimensions_of_bonding": 3, "is_polar": true, "nearest_neighbours_Å": {"Al–Sb": 2.66, "In–Sb": 2.78}, "neighbours": {"In": "4 Sb (3 at 2.78 and 1 at 2.82 Å) [tetrahedron]", "Al": "4 Sb (1 at 2.66 and 3 at 2.71 Å) [tetrahedron]", "Sb1": "3 Al at 2.71 Å and 1 In at 2.82 Å", "Sb2": "1 Al at 2.66 Å and 3 In at 2.78 Å"}, "lowest_mixture_of_other_formulas": [{"formula": "AlSb", "space_group": "F-43m", "share_of_atoms": 0.5, "formation_energy_eV_per_atom": -0.238, "structure_is_from": "the Materials Project"}, {"formula": "InSb", "space_group": "F-43m", "share_of_atoms": 0.5, "formation_energy_eV_per_atom": -0.201, "structure_is_from": "the Materials Project"}], "energy_above_that_mixture_meV_per_atom": 14}, "structure": {"cell": {"a": 4.48, "c": 21.959}, "sites": [["In", "3a", 0, 0, 0], ["Al", "3a", 0, 0, 0.4989], ["Sb", "3a", 0, 0, 0.1285], ["Sb", "3a", 0, 0, 0.6199]], "relaxed_in": "r²SCAN+rVV10", "before_relaxation": {"source": "a calculated one from the Alexandria database", "space_group": "R3m", "cell": {"a": 4.545, "c": 22.254}, "sites": [["In", "3a", 0, 0, 0], ["Al", "3a", 0, 0, 0.4991], ["Sb", "3a", 0, 0, 0.1287], ["Sb", "3a", 0, 0, 0.62]]}}, "notes_on_the_results": {"notes": ["The crystal lies 15 meV per atom above another structure of this formula, one from Alexandria in space group I-42d. That structure has a formation energy of −0.221 eV per atom and 31.7 Å³ per atom, and is listed with 8 atoms in its primitive cell. On its own mesh of k-points, that structure's gap is 1.1 eV in r²SCAN+rVV10.", "No moments survive from a start with parallel spins.", "The band gap is direct, at Γ."]}, "run_times": {"relaxation_and_ground_state": ["The learned potential PET-MAD, first guess at the structure, which DFT may not use (4 atoms): 12 s on 4 vCPUs (AMD EPYC).", "r²SCAN+rVV10 single point, 3 runs (4 atoms): from 5 s (108 k-points) to 7 s (338 k-points) on 4 vCPUs (AMD EPYC), summing to 19 s.", "r²SCAN+rVV10 relaxation (4 atoms, 196 k-points, 5 steps): 8 s on 4 vCPUs (AMD EPYC).", "r²SCAN+rVV10 single point with band energies, 2 runs (4 atoms, 196 k-points): 6 s (bands at 8 k-points) and 8 s (bands at 98 k-points) on 4 vCPUs (AMD EPYC).", "r²SCAN+rVV10+SOC single point with band energies (4 atoms, 108 k-points, bands at 8 k-points): 9 s on 4 vCPUs (AMD EPYC).", "r²SCAN+rVV10+SOC single point with band energies (4 atoms, 108 k-points, with a search for the band edges over many further k-points): 6 s on 16 vCPUs (AMD EPYC).", "Together these used 5.7 vCPU-minutes."]}}